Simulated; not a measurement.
{"formula": "Sc6As2Se3S", "space_group": "C2/m", "property": "plasma frequency and Fermi velocity", "method": {"name": "r²SCAN", "program": "The DFT code and BoltzTraP2 26.3.1", "known_error": "In our tests on 28 metals, its plasma frequencies missed the measured ones by 13% in the median and were mostly too high, most of all in the magnets Fe and FeSn, at 1.7 and 2.6 times the measured."}, "notes": ["BoltzTraP2 interpolated the bands from 5538 irreducible k-points. The sums over the Fermi surface are at 300 K, without spin–orbit coupling. The plasma frequency is Drude's, unscreened. All electrons are taken to have one mean free path λ, which isn't calculated. Correlations that make electrons heavier are left out."], "values": {"plasma_frequency_eV": 3.37, "rms_fermi_velocity_1e5_m_per_s": 4.55, "resistivity_times_mean_free_path_1e-16_ohm_m2": 21.0, "lowest_plasma_frequency_eV": 2.83, "highest_plasma_frequency_eV": 3.91, "resistivity_times_mean_free_path_along_best_axis_1e-16_ohm_m2": 16.2, "resistivity_times_mean_free_path_along_worst_axis_1e-16_ohm_m2": 27.3}, "structure": {"cell": {"a": 16.792, "b": 3.827, "c": 7.701, "beta": 103.83}, "sites": [["Sc", "4i", 0.1587, 0, 0.5875], ["Sc", "4i", 0.1687, 0, 0.0744], ["Sc", "4i", 0.497, 0, 0.2685], ["As", "4i", 0.3334, 0, 0.1681], ["Se", "2a", 0, 0, 0], ["Se", "4i", 0.3329, 0, 0.6659], ["S", "2c", 0, 0, 0.5]], "relaxed_in": "r²SCAN", "starting_structure": "a calculated one from the Alexandria database"}, "ground_state": {"method": "r²SCAN", "program": "dft", "energy_above_hull_meV_per_atom": 21, "magnetic_order": "none"}, "notes_on_the_results": {"notes": ["The plasma frequency is 3.91 eV along b, 3.27 at 10° from the normal to the ab plane and 2.83 at 10° from a, with a root mean square of 3.37. On their own k-mesh, these sums have 0.42 states per eV and atom at the Fermi level.", "The resistivity times λ is 16.2 × 10⁻¹⁶ Ω m² along b, 22.5 at 19° from the normal to the ab plane and 27.3 at 19° from a, with a harmonic mean of 21.0."]}, "run_times": {"this_property": ["r²SCAN single point with band energies, 12 runs (12 atoms, 200 k-points): from 12 s (bands at 86 k-points) to 69 s (bands at 1,846 k-points) on 16 vCPUs (AMD EPYC), summing to 6.8 min.", "BoltzTraP2, band interpolation and Boltzmann transport, 4 runs (12 atoms, 7 bands): from 3 s (86 irreducible k-points) to 14 s (1,897 irreducible k-points) on 4 vCPUs (AMD EPYC), summing to 25 s.", "BoltzTraP2, band interpolation and Boltzmann transport (12 atoms, 7 bands, 5,538 irreducible k-points): 70 s on 32 vCPUs (AMD EPYC).", "Together these used 2.5 vCPU-hours."]}}